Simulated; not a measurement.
{"formula": "Hf3ZrRh4", "space_group": "R-3m", "property": "Bader charges", "method": {"name": "r²SCAN, with Bader's analysis of the density", "program": "our DFT code", "known_error": "In our tests on over 100 crystals, our DFT code's and VASP's mean charges of an element differed by 0.01 e in the median, and by about 0.3 e at most, in perchlorates, where our DFT code's match a calculation with all the electrons."}, "notes": ["Sites are numbered by element in the order of the structure's list, and are given only where an element's atoms differ by 0.05 e or more.", "A Bader charge is not an oxidation state: in a salt it's usually smaller, and in an alloy it also counts how the atoms share the space.", "Our own script averages the atoms' charges, and gives any maximum of the density on a bond between two like atoms of a non-metal or metalloid to those atoms.", "Electrons between the atoms, as in an electride, count as an atom's unless the density has a maximum there.", "The values leave out spin–orbit coupling."], "structure": {"cell": {"a": 4.55, "c": 23.348}, "sites": [["Hf", "3a", 0, 0, 0], ["Hf", "6c", 0, 0, 0.2485], ["Zr", "3b", 0, 0, 0.5], ["Rh", "6c", 0, 0, 0.1137], ["Rh", "6c", 0, 0, 0.3714]], "relaxed_in": "r²SCAN", "starting_structure": "a calculated one from the Alexandria database"}, "values": {"mean_charges_e": {"Hf": 1.62, "Zr": 1.51, "Rh": -1.59}, "charges_of_unlike_sites_e": {"Hf1": 1.68, "Hf2": 1.59, "Rh1": -1.71, "Rh2": -1.47}, "mean_basin_volumes_Å3": {"Hf": 13.2, "Zr": 14.3, "Rh": 21.4}}, "ground_state": {"method": "r²SCAN", "program": "our DFT code", "energy_above_hull_meV_per_atom": 72, "magnetic_order": "none"}, "run_times": {"this_property": ["Our DFT code, r²SCAN single point with Bader charges (8 atoms, 784 k-points): 21 s on 4 vCPUs (AMD EPYC)."]}}